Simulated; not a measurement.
{"formula": "W2O3(PO4)2", "space_group": "Pnnm", "property": "effective masses", "method": {"name": "r²SCAN without spin–orbit coupling or phonons, as the bare bands' conductivity masses, averaged over each edge's carriers at 300 K", "program": "The DFT code and BoltzTraP2 26.3.1"}, "notes": ["A carrier's mass is the harmonic mean over directions.", "The distance to the next band is the least at one k-point, among the states within 0.1 eV of the edge.", "Spin–orbit coupling on its heavy atoms can change the masses markedly.", "Coordinates of k are in the reciprocal axes of the conventional cell.", "The remaining notes are on the crystal's structure and ground state.", "The gap in r²SCAN is typically 20 to 30% too narrow, by our tests."], "caution": "Some of these results are doubtful; see the notes after them.", "structure": {"cell": {"a": 7.652, "b": 7.824, "c": 6.345}, "sites": [["W", "4g", 0.1821, 0.1598, 0], ["P", "4g", 0.3846, 0.7459, 0], ["O", "2a", 0, 0, 0], ["O", "4g", 0.061, 0.3398, 0], ["O", "4g", 0.3314, 0.9299, 0], ["O", "4g", 0.4136, 0.2708, 0], ["O", "8h", 0.1877, 0.1468, 0.3079]], "relaxed_in": "r²SCAN", "starting_structure": "a calculated one from the Materials Project"}, "values": {"electron_mass_mₑ": 3.6, "electron_masses_by_direction_mₑ": {"along c": 1.5, "along a": 10, "along b": 16}, "electron_density_of_states_mass_mₑ": 7.8, "effective_density_of_conduction_states_at_300_K_per_cm3": 5.4e+20, "conduction_bottom_at": "near k = (0, 0, 0.4)", "distance_to_the_next_conduction_band_eV": 0.0, "hole_mass_mₑ": 4.8, "hole_masses_by_direction_mₑ": {"along a": 3.3, "along b": 3.9, "along c": 18}, "hole_density_of_states_mass_mₑ": 9.3, "effective_density_of_valence_states_at_300_K_per_cm3": 7.1e+20, "valence_top_at": "zone-boundary point k = (0.5, 0, 0.5)", "distance_to_the_next_valence_band_eV": 0.0}, "ground_state": {"method": "r²SCAN", "program": "dft", "energy_above_hull_meV_per_atom": 14, "magnetic_order": "none"}, "notes_on_the_results": {"notes": ["Two bands meet at the valence top, to within 5 meV.", "The remaining notes are on the crystal's structure and ground state.", "The crystal lies 14 meV per atom above another structure of this formula, one from the Materials Project in space group Pnma."], "on_the_method": {"known_error": "We have no test on bands as narrow as its electrons' and holes', whose masses depend strongly on the functional, and whose real carriers often hop as small polarons."}}, "run_times": {"this_property": ["r²SCAN single point with band energies, 6 runs (30 atoms, 36 k-points): from 13 s (bands at 39 k-points) to 54 s (bands at 320 k-points) on 16 vCPUs, summing to 2.8 min.", "r²SCAN single point with band energies (30 atoms, 36 k-points, bands at 2 k-points): 19 s on 4 vCPUs (AMD EPYC).", "BoltzTraP2, band interpolation and Boltzmann transport (30 atoms, 10 bands, 591 irreducible k-points): 15 s on 4 vCPUs (AMD EPYC).", "Together these used 48 vCPU-minutes."]}}